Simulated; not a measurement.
{"formula": "Ac2C2I", "space_group": "C2/c", "property": "relaxed structure and formation energy", "method": {"name": "r²SCAN+rVV10", "program": "our DFT code", "known_error": "On compounds with a large volume per atom in our tests, it missed measured formation enthalpies by 0.06 eV per atom and volumes by 1.7% on average."}, "notes": ["A learned potential took the relaxation's first steps, and DFT finished it. No distortion of lower symmetry was looked for, except any that an order of spins or orbitals brings, so the crystal may be unstable against one.", "The values with spin–orbit coupling rest on a further run, with no atom moved. All the others leave it out. In our tests on six compounds, our DFT code and VASP differed by 0.01 eV per atom on average in the coupling's effect on the formation energy.", "The hull is built from a list of measured and predicted phases of these elements, in the same method. Most of those were relaxed by a learned potential and then loosely by DFT, which in a few left the potential's cell as it was.", "The states at the Fermi level are averaged over about 0.1 eV.", "Our list of phases has no other structure of this formula, so none was compared.", "Actinium has no stable isotope, so this crystal is radioactive."], "values": {"formation_energy_eV_per_atom": -0.797, "energy_above_hull_meV_per_atom": 0, "cohesive_energy_eV_per_atom": 5.71, "band_gap_eV": 0.0, "states_at_fermi_level_per_eV_per_atom": 0.34, "unenhanced_sommerfeld_coefficient_mJ_per_K2_per_mol_of_atoms": 0.8, "density_g_per_cm3": 7.72, "volume_Å3_per_atom": 26.02, "magnetic_order": "none", "formation_energy_with_spin_orbit_eV_per_atom": -0.784, "band_gap_with_spin_orbit_eV": 0.0, "states_at_fermi_level_with_spin_orbit_per_eV_per_atom": 0.33, "dimensions_of_bonding": 3, "is_polar": false, "nearest_neighbours_Å": {"C–C": 1.36, "Ac–C": 2.52, "Ac–I": 3.57}, "neighbours": {"Ac": "5 C at 2.52 to 2.96 Å, 3 I (1 at 3.57, 1 at 3.58 and 1 at 3.60 Å) and 5 Ac (2 at 3.86, 2 at 3.98 and 1 at 4.08 Å)", "C": "1 C at 1.36 Å and 5 Ac at 2.52 to 2.96 Å", "I": "6 Ac (2 at 3.57, 2 at 3.58 and 2 at 3.60 Å)"}, "lowest_mixture_of_other_formulas": [{"formula": "AcCI", "space_group": "C2/m", "share_of_atoms": 0.6, "formation_energy_eV_per_atom": -1.043, "structure_is_by_analogy": true}, {"formula": "AcC2", "space_group": "Immm", "share_of_atoms": 0.3, "formation_energy_eV_per_atom": -0.276, "structure_is_from": "our own calculations"}, {"formula": "Ac", "space_group": "P6_3/mmc", "share_of_atoms": 0.1, "formation_energy_eV_per_atom": -0.018, "lies_below_the_elements_reference": true, "structure_is_from": "the Materials Project"}], "energy_above_that_mixture_meV_per_atom": -87}, "structure": {"cell": {"a": 16.557, "b": 4.471, "c": 7.126, "beta": 99.49}, "sites": [["Ac", "8f", 0.1575, 0.1981, 0.1536], ["C", "8f", 0.2266, 0.3631, 0.5261], ["I", "4e", 0, 0.7032, 0.25]], "relaxed_in": "r²SCAN+rVV10", "before_relaxation": {"source": "a calculated one from the Open Quantum Materials Database", "space_group": "C2/c", "cell": {"a": 16.639, "b": 4.485, "c": 7.184, "beta": 99.69}, "sites": [["Ac", "8f", 0.1587, 0.1978, 0.1525], ["C", "8f", 0.227, 0.3642, 0.526], ["I", "4e", 0, 0.7042, 0.25]]}}, "notes_on_the_results": {"notes": ["Through its 5 C and 3 I, Ac shares faces with 4 Ac, edges with 10 Ac, and corners with 3 Ac.", "The formation energy is relative to fcc Ac, graphite and solid I₂.", "The relaxed crystal is itself among the listed phases, one from OQMD.", "No lower state came from starting with parallel spins."]}, "run_times": {"relaxation_and_ground_state": ["The learned potential PET-MAD, first guess at the structure, which DFT may not use (10 atoms): 13 s on 4 vCPUs (Intel Xeon).", "Our DFT code, r²SCAN+rVV10 single point, 2 runs (10 atoms): 59 s (144 k-points, light settings) and 1.9 min (48 k-points, spin-polarised) on 4 vCPUs (Intel Xeon).", "Our DFT code, r²SCAN+rVV10 single point, 3 runs (10 atoms): from 28 s (360 k-points) to 37 s (144 k-points, spin-polarised, light settings) on 16 vCPUs (Intel Xeon), summing to 95 s.", "Our DFT code, r²SCAN+rVV10 relaxation, 2 runs (10 atoms): 2.0 min (360 k-points, 6 steps) and 3.0 min (162 k-points, 10 steps) on 16 vCPUs (Intel Xeon).", "Our DFT code, r²SCAN+rVV10 single point with band energies (10 atoms, 200 k-points, bands at 278 k-points): 40 s on 16 vCPUs (Intel Xeon).", "Our DFT code, r²SCAN+rVV10 single point with density of states (10 atoms, 80 k-points, 640-point k-mesh for the density of states): 39 s on 16 vCPUs (Intel Xeon).", "Our DFT code, r²SCAN+rVV10+SOC single point with density of states (10 atoms, 80 k-points, 640-point k-mesh for the density of states): 5.7 min on 16 vCPUs (Intel Xeon).", "Together these used 3.8 vCPU-hours."]}}